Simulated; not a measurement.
{"formula": "Sr2ZnIrO6", "space_group": "P-1", "property": "relaxed structure and formation energy", "method": {"name": "r²SCAN", "program": "dft", "known_error": "On oxides and halides in our tests, it missed measured formation enthalpies by 0.07 eV per atom and volumes by 1% on average. Its competing phases and elements may have used any of our builds. Put on one zero, their energies agreed within 0.13 meV per atom in nine of ten, but about one magnetic run in fifty ended in another state."}, "notes": ["A learned potential took the relaxation's first steps, and DFT finished it. No distortion of lower symmetry was looked for, except any that an order of spins or orbitals brings, so the crystal may be unstable against one.", "The values with spin–orbit coupling rest on a further run, with no atom moved and the spins started along c. All the others leave it out.", "The hull is built from a list of measured and predicted phases of these elements, in the same method. Most of those were relaxed by a learned potential and then loosely by DFT, which in a few left the potential's cell as it was.", "In our tests the cohesive energies of 22 transition metals missed by 0.4 eV per atom on average, and a compound carries its elements' errors in proportion.", "A label such as O1 counts that element's sites, in the structure's order.", "The formation energy is relative to fcc Sr (ferromagnetic in r²SCAN, unlike the real metal; the moments lower that metal by about 8 meV per Sr atom), hcp Zn, fcc Ir and O₂ molecules.", "Its gap is called direct or indirect in the zone of the magnetic cell, which is twice as large as the crystal's primitive cell and folds its bands.", "The magnetic orders were compared without spin–orbit coupling, which is strong on Ir, and can change which is lowest.", "r²SCAN can choose the wrong magnetic order, or give one to a crystal that really has none."], "caution": "Some of these results are doubtful; see the notes after them.", "values": {"formation_energy_eV_per_atom": -2.009, "energy_above_hull_meV_per_atom": 0, "cohesive_energy_eV_per_atom": 4.93, "band_gap_eV": 0.6, "gap_is_direct": false, "least_direct_gap_eV": 0.84, "density_g_per_cm3": 7.11, "volume_Å3_per_atom": 12.35, "magnetic_order": "antiferromagnetic", "kind_of_order_is_decided_in_this_method": true, "net_moment_μB_per_formula_unit": 0.0, "formation_energy_with_spin_orbit_eV_per_atom": -2.017, "band_gap_with_spin_orbit_eV": 0.56, "dimensions_of_bonding": 3, "is_polar": false, "nearest_neighbours_Å": {"Ir–O": 1.93, "Zn–O": 2.05, "Sr–O": 2.54}, "neighbours": {"Sr": "12 O at 2.54 to 3.11 Å [distorted SrO₁₂ cuboctahedron]", "Zn": "6 O (2 at 2.05, 2 at 2.06 and 2 at 2.08 Å) [ZnO₆ octahedron]", "Ir": "6 O at 1.93 Å [IrO₆ octahedron]", "O1": "1 Ir at 1.93 Å, 1 Zn at 2.06 Å (Ir–O–Zn 161°) and 4 Sr (2 at 2.58 to 2.59 and 2 at 3.04 to 3.05 Å)", "O2": "1 Ir at 1.93 Å, 1 Zn at 2.08 Å (Ir–O–Zn 174°) and 4 Sr at 2.69 to 2.87 Å", "O3": "1 Ir at 1.93 Å, 1 Zn at 2.05 Å (Ir–O–Zn 160°) and 4 Sr (2 at 2.54 to 2.65 and 2 at 2.98 to 3.11 Å)"}, "shortest_distances_of_other_pairs_Å": {"Sr–Ir": 3.41, "Sr–Zn": 3.41, "Sr–Sr": 3.91, "Zn–Ir": 3.92}, "lowest_mixture_of_other_formulas": [{"formula": "Sr7Ir4O19", "space_group": "C2/m", "share_of_atoms": 0.6, "formation_energy_eV_per_atom": -1.987, "structure_is_by_analogy": true}, {"formula": "ZnO", "space_group": "P6_3mc", "share_of_atoms": 0.2, "formation_energy_eV_per_atom": -1.636, "structure_is_from": "the Materials Project"}, {"formula": "Sr3IrO6", "space_group": "P1", "share_of_atoms": 0.2, "formation_energy_eV_per_atom": -2.306, "structure_is_by_analogy": true}], "energy_above_that_mixture_meV_per_atom": -28}, "structure": {"cell": {"a": 5.549, "b": 5.554, "c": 5.59, "alpha": 60.51, "beta": 60.4, "gamma": 89.93}, "sites": [["Sr", "2i", 0.2484, 0.7484, 0.5006], ["Zn", "1a", 0, 0, 0], ["Ir", "1e", 0.5, 0.5, 0], ["O", "2i", 0.2172, 0.3005, 0.9987], ["O", "2i", 0.2474, 0.2741, 0.481], ["O", "2i", 0.3113, 0.7948, 0.9765]], "relaxed_in": "r²SCAN", "before_relaxation": {"source": "a calculated one from the Alexandria database", "space_group": "C2/m", "cell": {"a": 9.776, "b": 5.645, "c": 5.736, "beta": 125.51}, "sites": [["Sr", "4i", 0.2497, 0, 0.7441], ["Zn", "2a", 0, 0, 0], ["Ir", "2d", 0, 0.5, 0.5], ["O", "4i", 0.2594, 0, 0.1902], ["O", "8j", 0.0378, 0.257, 0.2989]]}}, "notes_on_the_results": {"notes": ["The crystal's relaxation began in space group C2/m with 10 atoms in the primitive cell, and didn't keep that symmetry.", "Through its 12 O, Sr shares faces with 6 Sr, 4 Zn and 4 Ir, and corners with 12 Sr. Through its 6 O, Zn shares faces with 8 Sr, and corners with 6 Ir. Through its 6 O, Ir shares faces with 8 Sr, and corners with 6 Zn.", "Another structure of this formula, one from OQMD in space group I4/m, is level with the crystal, and has nearly the same volume.", "Without a U, the gap in r²SCAN of a compound with moments on an open d shell can be several times too narrow."]}, "run_times": {"relaxation_and_ground_state": ["The learned potential PET-MAD, first guess at the structure, which DFT may not use (10 atoms): 20 s on 4 vCPUs (AMD EPYC).", "r²SCAN single point, 7 runs (10 atoms): from 6 s (144 k-points, light settings) to 14 s (180 k-points, spin-polarised, light settings) on 4 vCPUs (AMD EPYC), summing to 77 s.", "r²SCAN single point, 9 runs (spin-polarised): from 6 s (20 atoms, 72 k-points, light settings) to 59 s (20 atoms, 150 k-points) on 16 vCPUs (AMD EPYC), summing to 2.4 min.", "r²SCAN relaxation, 2 runs (spin-polarised): 10 s (10 atoms, 144 k-points, 5 steps) and 32 s (20 atoms, 150 k-points, 7 steps) on 16 vCPUs (AMD EPYC).", "r²SCAN single point with band energies, 4 runs (20 atoms, spin-polarised): from 10 s (60 k-points, bands at 13 k-points) to 46 s (150 k-points, bands at 275 k-points) on 16 vCPUs (AMD EPYC), summing to 1.7 min.", "r²SCAN+SOC single point with band energies (20 atoms, 60 k-points, bands at 13 k-points): 39 s on 16 vCPUs (AMD EPYC).", "Together these used 93 vCPU-minutes."]}}